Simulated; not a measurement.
{"formula": "RbAuThSe3", "space_group": "Cmcm", "property": "relaxed structure and formation energy", "method": {"name": "r²SCAN+rVV10", "program": "our DFT code"}, "notes": ["A learned potential took the relaxation's first steps, and DFT finished it. No distortion of lower symmetry was looked for, except any that an order of spins or orbitals brings, so the crystal may be unstable against one.", "The values with spin–orbit coupling rest on a further run, with no atom moved. All the others leave it out. In our tests on ThN and ThTe, the coupling raised the formation energy by 0.01 eV per atom in our DFT code, but by 0.06 and 0.03 in VASP.", "The hull is built from a list of measured and predicted phases of these elements, in the same method. Most of those were relaxed by a learned potential and then loosely by DFT, which in a few left the potential's cell as it was.", "In our tests the cohesive energies of 22 transition metals missed by 0.4 eV per atom on average, and a compound carries its elements' errors in proportion.", "In our tests the cohesive energies of Th to Cm missed by up to 1 eV per atom.", "A label such as Se1 counts that element's sites, in the structure's order.", "The formation energy is relative to bcc Rb, fcc Au, fcc Th and trigonal Se.", "Our list of phases has no other structure of this formula, so none was compared.", "Thorium has no stable isotope, so this crystal is radioactive.", "The gap in r²SCAN+rVV10 is typically 20 to 30% too narrow, by our tests."], "values": {"formation_energy_eV_per_atom": -1.469, "energy_above_hull_meV_per_atom": 0, "cohesive_energy_eV_per_atom": 4.65, "band_gap_eV": 1.97, "gap_is_direct": true, "least_direct_gap_eV": 1.97, "density_g_per_cm3": 7.17, "volume_Å3_per_atom": 28.99, "magnetic_order": "none", "formation_energy_with_spin_orbit_eV_per_atom": -1.465, "band_gap_with_spin_orbit_eV": 1.91, "least_direct_gap_with_spin_orbit_eV": 1.91, "dimensions_of_bonding": 3, "is_polar": false, "nearest_neighbours_Å": {"Au–Se": 2.59, "Th–Se": 2.92, "Rb–Se": 3.42}, "neighbours": {"Rb": "8 Se (2 at 3.42, 4 at 3.56 and 2 at 3.70 Å)", "Au": "4 Se (2 at 2.59 and 2 at 2.70 Å) and 4 Th at 3.51 Å [AuSe₄ tetrahedron, angles 105 to 117°]", "Th": "6 Se (2 at 2.92 and 4 at 2.94 Å) and 4 Au at 3.51 Å [ThSe₆ octahedron, angles 86 to 94°]", "Se1": "2 Au at 2.70 Å, 2 Th at 2.92 Å and 2 Rb at 3.42 Å", "Se2": "1 Au at 2.59 Å, 2 Th at 2.94 Å and 3 Rb (2 at 3.56 and 1 at 3.70 Å)"}, "shortest_distances_of_other_pairs_Å": {"Rb–Au": 3.81}, "lowest_mixture_of_other_formulas": [{"formula": "RbTh2Se6", "space_group": "Immm", "share_of_atoms": 0.5, "formation_energy_eV_per_atom": -1.696, "structure_is_from": "the Materials Project"}, {"formula": "Rb2ThSe3", "space_group": "C2/m", "share_of_atoms": 0.333, "formation_energy_eV_per_atom": -1.828, "structure_is_from": "Alexandria"}, {"formula": "Au", "share_of_atoms": 0.167}], "energy_above_that_mixture_meV_per_atom": -12}, "structure": {"cell": {"a": 4.265, "b": 14.962, "c": 10.905}, "sites": [["Rb", "4c", 0, 0.2512, 0.25], ["Au", "4c", 0, 0.5397, 0.25], ["Th", "4a", 0, 0, 0], ["Se", "4c", 0, 0.9296, 0.25], ["Se", "8f", 0, 0.3693, 0.548]], "relaxed_in": "r²SCAN+rVV10", "before_relaxation": {"source": "a calculated one from the Open Quantum Materials Database", "space_group": "Cmcm", "cell": {"a": 4.303, "b": 15.537, "c": 10.988}, "sites": [["Rb", "4c", 0, 0.2499, 0.25], ["Au", "4c", 0, 0.5367, 0.25], ["Th", "4a", 0, 0, 0], ["Se", "4c", 0, 0.9304, 0.25], ["Se", "8f", 0, 0.3745, 0.5479]]}}, "notes_on_the_results": {"notes": ["Through its 4 Se, Au shares edges with 4 Th, and corners with 2 Au (Au–Se–Au 105°). Through its 6 Se, Th shares edges with 4 Au and 2 Th, and corners with 2 Th (Th–Se–Th 138°). That count leaves out Rb.", "No moments survive from a start with parallel spins.", "The band gap is direct, at Γ."], "on_the_method": {"known_error": "On compounds with a large volume per atom in our tests, it missed measured formation enthalpies by 0.06 eV per atom and volumes by 1.7% on average. Its competing phases and elements may have used any of our builds. Put on one zero, their energies agreed within 0.13 meV per atom in nine of ten, but about one magnetic run in fifty ended in another state."}}, "run_times": {"relaxation_and_ground_state": ["The learned potential PET-MAD, first guess at the structure, which DFT may not use (12 atoms): 22 s on 4 vCPUs (Intel Xeon).", "Our DFT code, r²SCAN+rVV10 single point, 3 runs (12 atoms): from 25 s (24 k-points) to 44 s (120 k-points) on 4 vCPUs (Intel Xeon), summing to 97 s.", "Our DFT code, r²SCAN+rVV10 relaxation (12 atoms, 48 k-points, 6 steps): 9 s on 16 vCPUs (Intel Xeon).", "Our DFT code, r²SCAN+rVV10 single point with band energies (12 atoms, 48 k-points, bands at 52 k-points): 17 s on 16 vCPUs (Intel Xeon).", "Our DFT code, r²SCAN+rVV10 single point with band energies (12 atoms, 48 k-points, bands at 4 k-points): 35 s on 4 vCPUs (Intel Xeon).", "Our DFT code, r²SCAN+rVV10+SOC single point with band energies (12 atoms, 24 k-points, bands at 8 k-points): 16 s on 16 vCPUs (Intel Xeon).", "Together these used 21 vCPU-minutes."]}}